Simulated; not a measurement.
{"formula": "Au2CuAl", "space_group": "C2/m", "property": "plasma frequency and Fermi velocity", "method": {"name": "r²SCAN", "program": "The DFT code and BoltzTraP2 26.3.1", "known_error": "In our tests on 28 metals, its plasma frequencies missed the measured ones by 13% in the median and were mostly too high, most of all in the magnets Fe and FeSn, at 1.7 and 2.6 times the measured."}, "notes": ["BoltzTraP2 interpolated the bands from 1370 irreducible k-points. The sums over the Fermi surface are at 300 K, without spin–orbit coupling. The plasma frequency is Drude's, unscreened. All electrons are taken to have one mean free path λ, which isn't calculated. Correlations that make electrons heavier are left out."], "values": {"plasma_frequency_eV": 7.75, "rms_fermi_velocity_1e5_m_per_s": 11.6, "resistivity_times_mean_free_path_1e-16_ohm_m2": 9.87, "lowest_plasma_frequency_eV": 7.13, "highest_plasma_frequency_eV": 8.25, "resistivity_times_mean_free_path_along_best_axis_1e-16_ohm_m2": 8.78, "resistivity_times_mean_free_path_along_worst_axis_1e-16_ohm_m2": 11.7}, "structure": {"cell": {"a": 9.139, "b": 5.869, "c": 4.542, "beta": 96.8}, "sites": [["Au", "8j", 0.1096, 0.2498, 0.2799], ["Cu", "4i", 0.3569, 0, 0.2118], ["Al", "4i", 0.1436, 0, 0.782]], "relaxed_in": "r²SCAN", "starting_structure": "a calculated one from the Alexandria database"}, "ground_state": {"method": "r²SCAN", "program": "dft", "energy_above_hull_meV_per_atom": 9, "magnetic_order": "none"}, "notes_on_the_results": {"notes": ["The plasma frequency is 8.25 eV along b, 7.81 at 12° from c and 7.13 at 12° from the normal to the bc plane, with a root mean square of 7.75. On their own k-mesh, these sums have 0.26 states per eV and atom at the Fermi level.", "The resistivity times λ is 8.78 × 10⁻¹⁶ Ω m² along b, 9.55 at 13° from c and 11.7 at 13° from the normal to the bc plane, with a harmonic mean of 9.87.", "The remaining notes are on the crystal's structure and ground state.", "The crystal lies 9 meV per atom above another structure of this formula, one from the Materials Project in space group Fm-3m."]}, "run_times": {"this_property": ["r²SCAN single point with band energies, 6 runs (8 atoms, 392 k-points): from 7 s (bands at 185 k-points) to 19 s (bands at 685 k-points) on 16 vCPUs, summing to 77 s.", "BoltzTraP2, band interpolation and Boltzmann transport, 3 runs (8 atoms, 5 bands): from 11 s (185 irreducible k-points) to 18 s (1,370 irreducible k-points) on 4 vCPUs (Intel Xeon), summing to 41 s.", "Together these used 23 vCPU-minutes."]}}